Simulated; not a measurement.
{"formula": "LaAl2", "space_group": "Fd-3m", "property": "relaxed structure and ground state", "method": {"name": "rVV10", "program": "VASP 6.6.1", "in_general": "The crystal is relaxed with density functional theory in VASP, a plane-wave PAW code, using rVV10, a nonlocal van der Waals functional, with spin. DFT starts from a learned potential's guess (PET-MAD or PET-OMat) where that lies near the starting structure, and from the starting structure too where the guess goes far. A few collinear magnetic orders are tried wherever a moment survives, and the relaxation keeps the starting symmetry unless such an order lowers it. All this is at 0 K, for perfectly ordered crystals, without zero-point energy, spin–orbit coupling or a Hubbard U. VASP gives the energies, forces and stresses, and our own optimiser moves the atoms and the cell, with the stress corrected for the finite cutoff."}, "structure": {"origin_choice": 2, "cell": {"a": 8.153}, "sites": [["La", "8a", 0.125, 0.125, 0.125], ["Al", "16d", 0.5, 0.5, 0.5]], "relaxed_in": "rVV10", "starting_structure": "a calculated one from the Materials Project", "before_relaxation": {"space_group": "Fd-3m", "origin_choice": 2, "cell": {"a": 8.129}, "sites": [["La", "8a", 0.125, 0.125, 0.125], ["Al", "16d", 0.5, 0.5, 0.5]]}}, "values": {"volume_Å3_per_atom": 22.58, "density_g_per_cm3": 4.73, "formation_energy_eV_per_atom": -0.482, "band_gap_eV": 0.0, "magnetic_order": "none"}, "notes_on_the_results": {"notes": ["Relaxed LaAl₂: space group Fd-3m, 6 atoms in the primitive cell, 22.58 Å³ per atom, 4.73 g/cm³", "Neighbours: La has 12 Al at 3.38 Å and 4 La at 3.53 Å. Al has 6 Al at 2.88 Å and 6 La at 3.38 Å [icosahedron].", "Formation energy: −0.482 eV per atom, from double hcp La (space group P6_3/mmc) and fcc Al (space group Fm-3m).", "Magnetism: no moments. No lower state came from starting with parallel spins.", "Band gap (rVV10): none, so it is a metal. The density of states at the Fermi level, averaged over about 0.1 eV, is 0.70 per eV per atom."]}, "run_times": {"this_calculation": ["VASP, rVV10 single point, 4 runs (6 atoms): from 29 s (7×7×7 k-mesh) to 69 s (6×6×6 k-mesh, spin-polarised, light settings) on 16 vCPUs, summing to 3.1 min.", "The learned potential PET-OMat, finite-difference Hessian to precondition DFT's relaxation (6 atoms): 8 s on 4 vCPUs (Intel Xeon).", "VASP, rVV10 relaxation (6 atoms, 5×5×5 k-mesh, 4 steps): 67 s on 16 vCPUs (AMD EPYC).", "VASP, rVV10 single point with band energies (6 atoms, 7×7×7 k-mesh, bands at 47 k-points): 33 s on 16 vCPUs (AMD EPYC).", "Together these used 76 vCPU-minutes."]}}